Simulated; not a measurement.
{"formula": "NbF5", "space_group": "C2/m", "property": "spin–orbit splittings at the band edges", "method": {"name": "r²SCAN with spin–orbit coupling", "program": "dft", "known_error": "In our tests on 11 semiconductors with no atom heavier than tellurium, r²SCAN's split-off energies were typically 5% under the measured ones (in Carrier and Wei, arXiv:cond-mat/0403409), while its gaps are usually too narrow, and its spin splittings have had only one test against measurement (Sakano et al., arXiv:1205.3005)."}, "notes": ["The bands, and so the gap, were made self-consistent with spin–orbit coupling, with no atom moved.", "The crystal has an inversion, which with time reversal keeps every level twofold, so no band's spins are split.", "Coordinates of k are in the reciprocal axes of the conventional cell.", "The remaining notes are on the crystal's structure and ground state.", "In a crystal of molecules, the gap in r²SCAN+rVV10 was typically 35 to 45% narrower than by G₀W₀ in our tests."], "structure": {"cell": {"a": 9.361, "b": 14.164, "c": 4.869, "beta": 98.75}, "sites": [["Nb", "4g", 0, 0.2061, 0], ["Nb", "4i", 0.2633, 0, 0.7387], ["F", "4i", 0.1273, 0, 0.4196], ["F", "4i", 0.3497, 0, 0.1117], ["F", "8j", 0.1138, 0.1873, 0.3436], ["F", "8j", 0.1218, 0.2911, 0.8718], ["F", "8j", 0.1237, 0.0966, 0.8788], ["F", "8j", 0.1277, 0.4017, 0.3585]], "relaxed_in": "r²SCAN+rVV10", "starting_structure": "a calculated one from the Materials Project"}, "values": {"r²SCAN_gap_without_the_coupling_eV": 5.53, "r²SCAN_gap_with_the_coupling_eV": 5.52, "valence_top_at": "near k = (0.12, 0.96, 0.25)", "conduction_bottom_at": "zone-boundary point k = (0, 1, 0)", "valence_spin_splitting_meV": 0, "valence_spin_splitting_coefficient_α_eV_Å": 0, "conduction_spin_splitting_meV": 0, "conduction_spin_splitting_coefficient_α_eV_Å": 0}, "ground_state": {"method": "r²SCAN+rVV10", "program": "dft", "energy_above_hull_meV_per_atom": 0, "magnetic_order": "none"}, "notes_on_the_results": {"notes": ["Without the coupling, neither edge is a threefold level that lies clear of the other bands, so no split-off energy is given."]}, "run_times": {"this_property": ["r²SCAN single point (24 atoms, 36 k-points): 11 s on 4 vCPUs (AMD EPYC).", "r²SCAN single point (24 atoms, 128 k-points): 10 s on 16 vCPUs (AMD EPYC).", "r²SCAN single point with band energies, 3 runs (24 atoms, 36 k-points): from 9 s (bands at 34 k-points) to 14 s (bands at 68 k-points) on 16 vCPUs (AMD EPYC), summing to 36 s.", "r²SCAN+SOC single point with band energies (24 atoms, 36 k-points, with a search for the band edges over many further k-points): 18 s on 16 vCPUs (AMD EPYC).", "Together these used 18 vCPU-minutes."]}}